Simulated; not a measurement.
{"step": "CHNH* → CNH* + H*", "face": "RuAl(110)", "about": "Part of a network of reactions for the thermal atomic layer deposition of RuAl on itself. The slab was cut from the crystal at rev-vdW-DF2's lattice (a = 2.993 Å), and is 6.3 Å thick, with its lowest 50% of atoms held and Al and Ru outermost. In rev-vdW-DF2 its surface energy is 42% above that of the lowest face that was tried, (100), at chemical potentials midway between those of the film's equilibria with its two neighbouring solids. In rev-vdW-DF2's tests of this slab with Cl, CO and an adatom, a finer k-mesh than the energies' moved an energy of adsorption by up to 0.007 eV (0.4%), a wider cell (where the site was the same) by 0.01 eV (0.6%), and more held layers by 0.05 eV (2.7%), where the percentages are of those energies' mean size. The clean slab has no moment in rev-vdW-DF2, but r²SCAN+rVV10 has a magnetic state that is 1 meV an atom lower, which isn't used.", "method": "Plane-wave PAW DFT in our DFT code. rev-vdW-DF2 made the structures and vibrations, from starts that learned potentials proposed, and r²SCAN+rVV10, optB88-vdW and RPBE are single points on those structures. optB88-vdW is close kin to rev-vdW-DF2, so their agreement shows little, and RPBE has no dispersion, so it binds large fragments too weakly. A star marks what is adsorbed. Each fragment is alone in its cell on a clean face, where a film that grows is crowded and rough. Energies are electronic, with no zero-point energy unless they say so. The slab is Al32Ru32, with its lowest 32 atoms held, in a cell of 1.01 nm² by 22.5 Å, with a dipole correction. Its k-mesh is 2×2 shifted for structures and 3×3 for energies, which are extrapolated from a Gaussian smearing of 0.2 eV. Each energy had a search for lower electronic states. rev-vdW-DF2's also tested for a magnet, and the other methods have spin only where it found one. Wavenumbers are with the slab held still, so by the reduced mass the stretch of a bond to one of its atoms is too low, by up to about half where that atom is much the lighter. Reactants and products are each at their lowest found, and apart, from runs that aren't among those timed here. Atoms count as bonded within 1.22 times the sum of their covalent radii plus 0.1 Å, and hollows of different stacking aren't told apart.", "search": "The learned potential PET-MAD began 18 scans and 40 guesses with the bonds half made, and refined the lowest, which it also tried at 24 other places. Another learned potential climbed from 32 copies of the lowest tops. DFT tried 3 of the lowest paths, and a lower one may exist. Moves between sites and conformers are taken to be faster than the step. One calculator jumped between all these structures, which is the likely cause of any warning on its trajectory's energy.", "known_errors": ["Against 15 barriers of small molecules on Ru, Rh, Ir and NiAl, derived from measurements (three are those of functionals that match molecular beams, one of them RPBE), the mean absolute error was 0.41 eV (46% of the mean size) in rev-vdW-DF2, 0.50 (55%) in r²SCAN+rVV10, 0.35 (39%) in optB88-vdW and 0.16 (18%) in RPBE. On average rev-vdW-DF2 put the 7 from the gas 0.56 eV (77%) too low, the 5 splittings on the surface 0.29 eV (31%) too low and the 3 recombinations 0.28 eV (22%) too high. In rev-vdW-DF2, 29 differences between them of over 0.2 eV (0.87 on average) were 58% off, and 86% had the right sign. So rev-vdW-DF2 missed our pass mark (0.2 eV and 25%, with differences under 50% off and 85% right in sign). RPBE met it. Trends between faces are barely tested. No measured case had a halogen, a precursor or a large ligand, or was on Mo or a silicide.", "A random 162 steps were searched again on PET-MAD alone, about three times as hard and from another seed. In rev-vdW-DF2 its top was over 0.1 eV lower (about 14% of a typical barrier) in 24, and that much higher in 11. Only 10 of the lower ones were converged saddles that lead to the products, and those were at most 0.5 eV lower.", "As a test of the program alone, VASP made r²SCAN+rVV10 single points on the same structures for 1099 steps of smaller fragments without spin. Its barriers differed from our DFT code's by a mean 0.004 eV (0.6% of their mean size), and by at most 0.03."], "outcome": "The top is a saddle that was converged on DFT's forces, with a negative curvature along its mode. DFT relaxations from its two sides gave the structures before and after it. Those could stop at 0.05 eV/Å, so either may be a shelf and no true minimum.", "top_above_the_reactants_eV": {"rev-vdW-DF2": 0.77, "r²SCAN+rVV10": 0.76, "optB88-vdW": 0.83, "RPBE": 0.66, "range": "0.17 eV, 23% of their mean size (0.07 eV without RPBE)"}, "reaction_energy_eV": {"rev-vdW-DF2": 0.03, "r²SCAN+rVV10": -0.06, "optB88-vdW": 0.09, "RPBE": -0.06, "range": "0.15 eV, of values near zero (0.15 eV without RPBE)", "signs": "differ"}, "rates": {"about": "By transition-state theory, at kT/h over the highest in free energy of the top and the two sides, with no tunnelling, diffusion or count of equivalent paths. Where two fragments meet, a constant is per site, and is to be multiplied by both coverages. The adsorbate's atoms vibrate harmonically on a rigid slab, with imaginary modes and those under 50 cm⁻¹ raised to that, which understates the entropy of what is loosely bound.", "°C": [200, 300, 400], "forward": {"rev-vdW-DF2_zero_point_change_to_the_top_eV": -0.21, "rev-vdW-DF2_prefactor_over_the_top_at_300_°C_per_s": "1.2e+14", "log10_rate_constant_per_s": {"rev-vdW-DF2": [7.9, 9.1, 10.0], "r²SCAN+rVV10": [8.1, 9.2, 10.1], "optB88-vdW": [7.2, 8.6, 9.5], "RPBE": [9.1, 10.1, 10.8], "range": [1.9, 1.5, 1.3], "range_without_RPBE": [0.9, 0.6, 0.6]}}, "backward": {"rev-vdW-DF2_zero_point_change_to_the_top_eV": -0.02, "rev-vdW-DF2_prefactor_over_the_top_at_300_°C_per_s": "9.7e+12", "log10_rate_constant_per_s": {"rev-vdW-DF2": [5.3, 6.7, 7.6], "r²SCAN+rVV10": [4.5, 6.0, 7.1], "optB88-vdW": [5.2, 6.6, 7.6], "RPBE": [5.5, 6.9, 7.8], "range": [1.0, 0.9, 0.7], "range_without_RPBE": [0.8, 0.7, 0.5]}}}, "in_rev-vdW-DF2": {"apart": {"CHNH*": "C to 2 Ru; N to 1 Al and 1 Ru", "CNH*": "C to 2 Ru; N to 1 Ru", "H*": "H to 2 Ru"}, "along_the_path": {"before": {"eV_against_the_top_on_the_structures_mesh": -0.48, "parting_C1–H2_Å": 1.11, "bonded": "C to 1 Ru; N to 1 Ru"}, "top": {"eV_against_the_top_on_the_structures_mesh": 0.0, "parting_C1–H2_Å": 1.4, "bonded": "C to 2 Ru; H to 1 Ru; N to 1 Ru"}, "after": {"eV_against_the_top_on_the_structures_mesh": -0.78, "parting_C1–H2_Å": 2.87, "bonded": "C to 2 Ru; H to 2 Ru; N to 1 Ru"}}, "at_the_top": {"bonds_to_the_slab_Å": {"C1–Ru(s)": [1.89, 2.18], "H2–Ru(s)": [1.74], "N3–Ru(s)": [2.24]}, "own_bonds_Å": {"C1–H2": 1.4, "C1–N3": 1.26, "N3–H4": 1.02}, "bader_charge_e": -0.48, "bader_charges_e": {"C1": 0.33, "H2": 0.0, "N3": -1.24, "H4": 0.43}, "work_function_eV": {"clean": 4.91, "with_it": 4.32}, "d_band_centre_of_the_bonded_atoms_when_clean_eV": -0.83, "largest_move_of_a_slab_atom_Å": 0.22, "wavenumbers_cm-1": "595i 93 163 230 310 332 342 564 911 1628 1719 3447", "structure_Å": "C1 0.00 0.00 1.55; H2 0.77 1.10 1.92; N3 -0.59 -0.84 2.27; H4 -0.58 -0.98 3.28; Ru(s) -0.95 -1.34 0.12; Ru(s) 0.76 1.07 0.19"}}, "run_times": ["a search for a fragment's poses with the learned potential PET-MAD (68 atoms): 232 s on 16 vCPUs (Intel Xeon).", "a search for a step's saddles with the learned potential PET-MAD (68 atoms): 479 s on 16 vCPUs (Intel Xeon).", "rev-vdW-DF2 search for a saddle and its ends in our DFT code, with the learned potential PET-MAD choosing the steps, 2 runs (68 atoms): 226 to 1,145 s each on 16 vCPUs (AMD EPYC, Intel Xeon).", "rev-vdW-DF2 relaxation of a slab in our DFT code (64 atoms): 22 s on 16 vCPUs (AMD EPYC).", "rev-vdW-DF2 single point on a slab in our DFT code, with a search for lower electronic states, 3 runs (64 to 68 atoms): 40 to 566 s each on 16 vCPUs (Intel Xeon).", "r²SCAN+rVV10 single point on a slab in our DFT code, with a search for lower electronic states, 2 runs (64 to 68 atoms): 60 to 199 s each on 16 vCPUs (AMD EPYC, Intel Xeon).", "optB88-vdW single point on a slab in our DFT code, with a search for lower electronic states, 2 runs (64 to 68 atoms): 40 to 61 s each on 16 vCPUs (AMD EPYC, Intel Xeon).", "RPBE single point on a slab in our DFT code, with a search for lower electronic states, 2 runs (64 to 68 atoms): 22 to 31 s each on 16 vCPUs (AMD EPYC, Intel Xeon).", "searches for saddles and their ends with a learned potential, and not DFT (68 atoms): 18 s on one shared H100.", "rev-vdW-DF2 force constants of an adsorbate by finite differences in our DFT code (68 atoms): 254 s on 16 vCPUs (AMD EPYC)."]}